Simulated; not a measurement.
{"film": "amorphous Ta₃N₅", "guest": "Pt", "method": "Plane-wave PAW DFT in our DFT code, at Γ, in fixed periodic cells with one added atom of the guest. Many starts were proposed by a learned potential, and r²SCAN found every structure here, with a cutoff of 330 eV, coarse grids and a held total spin. Energies are single points at those structures, with a free spin and the program's search for lower electronic states, in r²SCAN, r²SCAN+rVV10 and PBEsol at 570 eV, and in HSE06 and DD-PBE0 at 510 eV. (The cutoffs are smooth, and the program's warnings quote their upper ends, 10% higher.) Another method may prefer another site, spin or path than r²SCAN's. DD-PBE0 is PBE0 with 1/ε∞ of exact exchange, here 0.11. A full shell with a wide gap was tested for a magnetic state only in r²SCAN. There is no spin–orbit coupling, and no thermal or zero-point term. A cell's highest filled and lowest empty Kohn–Sham levels are given where they lie at the guest, shifted for its images, which can put them outside the gap.", "cells": "The film is modelled by 5 periodic cells, with no surface, which were chosen from 8 for a low energy and a wide gap. They were quenched from the melt, with springs to keep hot anions from pairing: 3 by the learned potential NEP89, under 1 GPa, at a median of about 40 K/ps and 2 by the learned potential PET-MAD-S 1.6 at a median of about 300 K/ps. The learned potential PET-MAD-S 1.6 then annealed each briefly and kept whichever of 230 or more local disturbances lowered it, and r²SCAN+rVV10 relaxed it to zero stress. This record uses 2 of them.", "check_against_measurements": "We found no measured energy of solution or charge level to check these against. Ten ions' bonds in silica, two silicate glasses and As₂Se₃ were a mean of 3.7% from those in X-ray absorption, and mostly too long, which missed our mark of 3%. The measured ions have compensating charges nearby, which these lack, and six are in a glass of another composition.", "known_errors": "Cells scatter by a median 0.14 eV, and in 10 trials another seed's first search moved the stablest energy by a mean of 0.15 eV (each about 6% of a typical one), and at worst by 0.65 eV. In cells four times as large, 9 energies at charge +1 moved by a mean of 0.02 eV (about 1%), 16 at +2 by 0.10 eV (2%), and 10 at higher charges by 0.25 eV (5%), and at worst by 0.53 eV. About a tenth of charged sites have a potential that is centred away from the guest, and can be further off. VASP's r²SCAN, at the same structures, differed from 21 energies of solution by a mean of 0.04 eV (1.5%). A search twice as hard found a site over 0.1 eV lower for 16 of 81 charges, and ended that much higher for 3. Real films have rarer and deeper sites, and other defects, than a few small cells do, and their density may differ.", "film_alone": {"atoms_in_a_cell": {"N": 70, "Ta": 42}, "density_g_per_cm3": 10.28, "r²SCAN_permittivity_at_Γ_as_a_median_of_three_cells": {"static": 42.15, "optical": 8.98}, "gap_at_Γ_eV": {"r²SCAN": 1.71, "r²SCAN+rVV10": 1.7, "PBEsol": 1.41, "HSE06": 2.33, "DD-PBE0": 2.14}}, "definitions": "An energy of solution is that of moving one atom from its own crystal (fcc Pt, relaxed in each semilocal method on a dense mesh), or from the vacuum, to the lowest site found in a cell. Any electrons go to or from the middle of that method's gap. A real contact sets another Fermi level, and each eV higher adds the charge × 1 eV, so a negative energy needn't mean that the metal dissolves. A charge is the whole cell's, and needn't be the guest's oxidation state. Its images are corrected by Kumagai and Oba's scheme. Charges from −1 to +4 were tried. A learned potential relaxed over 100 starts in a cell, in its voids and its bonds, and at each charge r²SCAN relaxed the lowest few and some others. The guest replaces no atom, so a slow reaction with the film could end lower. A charge has values only if r²SCAN leaves no loose electron, hole or spin in the film in at least half of the cells, though the film's own bonds may take up or give a pair of electrons. A level under 0 or over the gap lies in a band. Two of the film's atoms count as bonded up to 0.33 Å over their covalent radii's sum, unless both are Si, Ge, B or P and they share two or more N, O or C neighbours. A bond is listed as broken or made only if their distance also changes by over 0.5 Å, and a metal's contacts with metals, Si or Ge aren't listed.", "stablest_charge_at_mid-gap": {"r²SCAN": "+2", "r²SCAN+rVV10": "+2", "PBEsol": "+2", "HSE06": "+2", "DD-PBE0": "+2"}, "its_mean_energy_of_solution_eV": {"from_its_crystal": {"r²SCAN": 0.07, "r²SCAN+rVV10": -0.09, "PBEsol": -0.06}, "from_the_free_atom": {"r²SCAN": -5.6, "r²SCAN+rVV10": -6.2, "PBEsol": -6.47, "HSE06": -5.2, "DD-PBE0": -5.23}}, "references'_moments_μB": {"the_free_atom": 2.0}, "mean_charge_levels_over_the_valence_edge_eV": {"r²SCAN": {"+3/+2": 0.36, "+2/0": 0.94}, "r²SCAN+rVV10": {"+3/+2": 0.35, "+2/0": 0.94}, "PBEsol": {"+3/+2": 0.32, "+2/0": 0.83}, "HSE06": {"+3/+2": 0.77, "+2/0": 1.41}, "DD-PBE0": {"+3/+2": 0.63, "+2/0": 1.23}}, "methods_agree_on": {"the_stablest_charge": true, "the_sign_from_its_crystal": false, "the_sign_from_the_free_atom": true}, "by_charge": {"0": {"mean_from_its_crystal_eV": {"r²SCAN": 0.24, "r²SCAN+rVV10": 0.09, "PBEsol": 0.18}, "mean_from_the_free_atom_eV": {"r²SCAN": -5.42, "r²SCAN+rVV10": -6.02, "PBEsol": -6.23, "HSE06": -4.72, "DD-PBE0": -4.91}, "r²SCAN_lowest_sites": {"cell 1": {"from_its_crystal_eV": 0.28, "film's_bonds_changed": "none", "neighbours_Å": "N 2.00, N 2.05", "guest's_Bader_charge_e": 0.04, "cell's_moment_μB": 0, "highest_filled_level": {"over_the_film's_valence_edge_eV": 0.62, "share_on_the_guest": 0.47}, "atoms_within_3.6_Å_of_the_guest_xyz": "N -1.10 -1.01 1.33; N 1.20 0.88 -1.41; Ta 2.15 -0.91 -1.34; Ta -0.30 -2.65 0.57; N 1.16 -2.61 -1.14; N 1.39 -2.09 1.91; N 0.66 3.04 0.55; N 1.73 0.90 2.56; N -2.33 1.95 -1.31; N -3.06 -0.76 -1.06; N -1.69 -2.84 -0.98; Ta 1.88 2.78 -0.98; N 3.48 -0.61 0.23; Ta -2.04 -0.28 2.91; N -3.04 1.10 1.59"}, "cell 2": {"from_its_crystal_eV": 0.21, "film's_bonds_changed": "none", "neighbours_Å": "N 2.05, N 2.10, N 2.38, Ta 2.60", "guest's_Bader_charge_e": -0.03, "cell's_moment_μB": 0, "atoms_within_3.6_Å_of_the_guest_xyz": "N -0.93 -0.39 -1.79; N 1.00 0.68 1.71; N 1.60 1.08 -1.39; Ta -2.37 0.84 0.66; Ta -0.41 1.54 -2.20; N 0.22 -2.71 -0.36; Ta -1.90 -2.06 -0.61; N -2.16 -0.05 2.38; N -2.15 2.07 -1.33; N -3.24 -0.45 -0.60; N -1.58 2.63 1.29; N 1.58 -2.38 1.88; N 2.77 -1.53 -1.35; Ta 2.83 1.54 1.22; Ta -0.58 1.84 2.92; Ta 1.63 -0.80 3.11"}}}, "+1": {"mean_from_its_crystal_eV": {"r²SCAN": 0.44, "r²SCAN+rVV10": 0.28, "PBEsol": 0.38}, "mean_from_the_free_atom_eV": {"r²SCAN": -5.23, "r²SCAN+rVV10": -5.83, "PBEsol": -6.03, "HSE06": -4.61, "DD-PBE0": -4.74}, "r²SCAN_lowest_sites": {"cell 1": {"from_its_crystal_eV": 0.4, "charge_correction_in_that_eV": 0.02, "film's_bonds_changed": "none", "neighbours_Å": "N 1.93, N 2.02", "guest's_Bader_charge_e": 0.25, "cell's_moment_μB": 1.0, "guest's_Hirshfeld_moment_μB": 0.44, "highest_filled_level": {"over_the_film's_valence_edge_eV": 0.13, "share_on_the_guest": 0.25}, "lowest_empty_level": {"over_the_film's_valence_edge_eV": 0.94, "share_on_the_guest": 0.36}, "atoms_within_3.6_Å_of_the_guest_xyz": "N -0.95 -0.95 1.38; N 1.23 0.85 -1.36; Ta 2.22 -0.93 -1.34; Ta -0.22 -2.69 0.61; N 1.21 -2.61 -1.12; N 0.72 3.03 0.55; N 1.46 -2.08 1.91; N -2.27 1.94 -1.29; N 1.79 0.88 2.56; N -3.01 -0.77 -1.03; N -1.62 -2.84 -0.96; Ta 1.94 2.78 -0.99; N -2.96 1.10 1.61; N 3.53 -0.60 0.24"}, "cell 2": {"from_its_crystal_eV": 0.48, "charge_correction_in_that_eV": 0.01, "film's_bonds_changed": "none", "neighbours_Å": "N 2.08, N 2.08, N 2.21, N 2.59, Ta 2.76", "guest's_Bader_charge_e": 0.21, "cell's_moment_μB": 1.0, "guest's_Hirshfeld_moment_μB": 0.34, "highest_filled_level": {"over_the_film's_valence_edge_eV": 0.36, "share_on_the_guest": 0.26}, "lowest_empty_level": {"over_the_film's_valence_edge_eV": 0.85, "share_on_the_guest": 0.29}, "atoms_within_3.6_Å_of_the_guest_xyz": "N 0.95 0.66 1.73; N -1.03 -0.36 -1.77; N 1.39 1.07 -1.35; N 0.09 -2.58 -0.28; Ta -2.51 0.92 0.66; Ta -0.54 1.57 -2.21; Ta -2.03 -2.05 -0.58; N -2.15 0.01 2.35; N -2.26 2.09 -1.30; N 2.65 -1.56 -1.34; Ta 2.75 1.53 1.27; N -1.66 2.67 1.30; N -3.33 -0.45 -0.57; N 1.50 -2.38 1.93; Ta -0.71 1.84 2.95"}}}, "+2": {"mean_from_its_crystal_eV": {"r²SCAN": 0.07, "r²SCAN+rVV10": -0.09, "PBEsol": -0.06}, "mean_from_the_free_atom_eV": {"r²SCAN": -5.6, "r²SCAN+rVV10": -6.2, "PBEsol": -6.47, "HSE06": -5.2, "DD-PBE0": -5.23}, "r²SCAN_lowest_sites": {"cell 1": {"from_its_crystal_eV": 0.21, "charge_correction_in_that_eV": 0.14, "film's_bonds_changed": "none", "neighbours_Å": "N 2.06, N 2.13, N 2.14, N 2.27", "guest's_Bader_charge_e": 0.63, "cell's_moment_μB": 0, "highest_filled_level": {"over_the_film's_valence_edge_eV": 0.0, "share_on_the_guest": 0.27}, "atoms_within_3.6_Å_of_the_guest_xyz": "N -1.86 -0.86 -0.22; N -0.02 -1.10 1.83; N -1.19 1.63 -0.70; N 2.08 0.66 -0.62; Ta -2.64 0.83 0.49; N -0.61 -3.03 -0.31; Ta 0.79 -2.78 1.25; N -2.05 0.99 2.30; Ta -1.85 -1.84 -2.13; Ta 3.21 -1.00 -0.67; N 2.19 -2.66 -0.41; N -0.01 -2.12 -2.84; N 1.68 2.92 1.23"}, "cell 2": {"from_its_crystal_eV": -0.07, "charge_correction_in_that_eV": 0.07, "film's_bonds_changed": {"broken": {"Ta–N": 6}, "made": {"Ta–N": 5}}, "neighbours_Å": "N 1.98, N 2.02, N 2.03, N 2.03, Ta 3.05", "guest's_Bader_charge_e": 0.63, "cell's_moment_μB": 0, "atoms_within_3.6_Å_of_the_guest_xyz": "N -1.70 0.87 0.52; N -0.82 -1.77 0.52; N 1.92 -0.61 -0.22; N 0.88 1.81 -0.25; Ta 1.57 -2.11 1.00; Ta -1.44 2.30 -0.91; Ta -1.46 -0.61 -2.61; N 0.20 0.43 -3.09; Ta 2.88 1.14 -0.79; N 0.59 -1.44 2.79; Ta -2.97 -1.14 0.35; N 0.18 1.73 2.87; N -2.38 1.26 -2.29"}}}, "+3": {"mean_from_its_crystal_eV": {"r²SCAN": 0.57, "r²SCAN+rVV10": 0.42, "PBEsol": 0.33}, "mean_from_the_free_atom_eV": {"r²SCAN": -5.1, "r²SCAN+rVV10": -5.69, "PBEsol": -6.08, "HSE06": -4.81, "DD-PBE0": -4.79}, "r²SCAN_lowest_sites": {"cell 1": {"from_its_crystal_eV": 0.59, "charge_correction_in_that_eV": 0.12, "film's_bonds_changed": {"broken": {"Ta–N": 1}, "made": {"Ta–N": 2, "N–N": 1}}, "neighbours_Å": "N 1.93, N 2.04", "guest's_Bader_charge_e": 0.28, "cell's_moment_μB": 1.0, "guest's_Hirshfeld_moment_μB": 0.45, "highest_filled_level": {"over_the_film's_valence_edge_eV": -0.01, "share_on_the_guest": 0.29}, "lowest_empty_level": {"over_the_film's_valence_edge_eV": 0.87, "share_on_the_guest": 0.37}, "atoms_within_3.6_Å_of_the_guest_xyz": "N -0.91 -0.96 1.41; N 1.21 0.86 -1.39; Ta 2.24 -0.93 -1.29; Ta -0.16 -2.70 0.65; N 1.17 -2.55 -1.11; N -2.16 1.84 -1.25; N 0.87 2.93 0.60; N 1.51 -2.09 1.92; N -3.02 -0.83 -1.00; N 1.85 0.87 2.60; N -1.62 -2.85 -0.90; N -2.93 1.06 1.69; Ta -3.43 0.88 -0.21; Ta 2.17 2.66 -0.95"}, "cell 2": {"from_its_crystal_eV": 0.54, "charge_correction_in_that_eV": 0.18, "film's_bonds_changed": {"broken": {"Ta–N": 7}, "made": {"Ta–N": 5}}, "neighbours_Å": "N 1.92, N 1.94, N 2.02, N 2.02, Ta 3.06", "guest's_Bader_charge_e": 0.78, "cell's_moment_μB": 1.0, "guest's_Hirshfeld_moment_μB": 0.26, "highest_filled_level": {"over_the_film's_valence_edge_eV": -0.01, "share_on_the_guest": 0.2}, "lowest_empty_level": {"over_the_film's_valence_edge_eV": 0.54, "share_on_the_guest": 0.21}, "atoms_within_3.6_Å_of_the_guest_xyz": "N 1.84 -0.55 0.09; N -1.69 0.83 0.49; N -0.82 -1.78 0.49; N 0.92 1.78 -0.26; Ta -1.36 2.27 -0.95; Ta -1.41 -0.66 -2.63; Ta 1.81 -2.28 1.05; N 0.24 0.40 -3.09; Ta -2.89 -1.17 0.36; Ta 2.91 1.03 -0.74; N 0.72 -1.49 2.75; N 0.27 1.68 2.87; N -2.32 1.22 -2.30; Ta -0.99 -2.66 2.19"}}}}, "charges_with_no_value": {"−1": "In r²SCAN an electron lies in the film, away from the guest, in most or all of the cells.", "+4": "In r²SCAN a hole lies in the film, or in a new bond between its anions, in most or all of the cells."}, "notes_on_the_results": {"doubts": ["At charge +3 in cell 1, in r²SCAN, r²SCAN+rVV10, PBEsol, HSE06 and DD-PBE0, a hole lies in the film, or in a new bond between its anions."]}, "run_times": ["the guest's starting places, by geometry alone, 2 runs: 6 to 7 s each on 4 vCPUs (AMD EPYC 9755).", "relaxations with a learned potential, and not DFT, 24 runs (113 atoms): 4 to 20 s each on one shared H100.", "relaxations at each charge, in r²SCAN at the searches' cutoff, in our DFT code, 2 runs (113 atoms): 177 to 187 s each on one H100.", "single points in r²SCAN, then r²SCAN+rVV10, then PBEsol, with the search for lower states, in our DFT code, 10 runs (112 to 113 atoms): 168 to 722 s each on 8 vCPUs (AMD EPYC, AMD EPYC 9755).", "single points in HSE06, then DD-PBE0, with the search for lower states, in our DFT code, 2 runs (112 atoms): 21 to 22 s each on one H200.", "single points in HSE06, then DD-PBE0, with the search for lower states, in our DFT code, 8 runs (113 atoms): 33 to 55 s each on one H100.", "relaxations of the film with the guest taken out, in r²SCAN at the searches' cutoff, in our DFT code, 2 runs (112 atoms): 275 to 540 s each on 4 vCPUs (AMD EPYC 9755).", "single points in r²SCAN, with the search for lower states, in our DFT code, 2 runs (112 atoms): 297 to 349 s each on 8 vCPUs (AMD EPYC 9755).", "relaxations at each charge, in r²SCAN at the searches' cutoff, in our DFT code (113 atoms): 1,033 s on 4 vCPUs (AMD EPYC 9755).", "the free atom in r²SCAN, in our DFT code (1 atoms): 597 s on 8 vCPUs (Intel Xeon).", "the free atom in r²SCAN+rVV10, in our DFT code (1 atoms): 1,055 s on 8 vCPUs (Intel Xeon).", "the free atom in PBEsol, in our DFT code (1 atoms): 42 s on 8 vCPUs (AMD EPYC).", "the free atom in HSE06, in our DFT code (1 atoms): 280 s on 8 vCPUs (Intel Xeon).", "the free atom in DD-PBE0, in our DFT code (1 atoms): 101 s on 8 vCPUs (AMD EPYC 9755).", "the guest's own crystal, relaxed in r²SCAN, in our DFT code (1 atoms): 18 s on 8 vCPUs (Intel Xeon).", "the guest's own crystal, relaxed in r²SCAN+rVV10, in our DFT code (1 atoms): 19 s on 8 vCPUs (Intel Xeon).", "the guest's own crystal, relaxed in PBEsol, in our DFT code (1 atoms): 13 s on 8 vCPUs (Intel Xeon)."]}